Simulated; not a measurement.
{"material": "Y(0001) on MgO(001) (rock salt structure)", "family": "metal films on ceramics with which they would react", "design": {"metal": "Y(0001)", "substrate": "MgO(001)"}, "interface": "Y(0001) on MgO(001) (rock salt structure)", "metal_structure": "hcp", "model": "A clean film on a clean face, at 0 K. It is strained to a common cell with at least six of its atoms to a layer, and never to a smaller one or a multiple of that, even where the two lattices match, so it usually meets the face at many different sites. The work of adhesion is the work to part them, or twice the metal's surface energy if that is less. The contact angle follows from it by the Young–Dupré equation.", "method": "r²SCAN+rVV10 with PAW at 450 eV, in the DFT code. The learned potential PET-MAD searched for the face's reconstruction and the film's placing, and DFT relaxed the lowest that it found, with the ceramic's lower half held and the film's outer layers rigid. There is no dipole correction. Each material's crystal and surface energy, and an insulator's band edges, were calculated once beforehand, and aren't among this design's timed runs.", "check_against_measurements": {"summary": "This method failed its check. On 45 pairs that would react, changes in the work of adhesion were 1.3 J/m² from those of liquid drops, mostly read at second hand, where 0.45 was allowed and predicting none gives 0.94. Under half of the large changes had the right sign. The drops' works were divided by 0.78, for temperature. A real drop lies on the products of its reaction, while this film lies on the unreacted crystal. The angle was not scored, and the height and any barrier are unchecked.", "properties": {}}, "known_limit": "The work to part is the strained film's, while the metal's surface energy is the unstrained one. The contact angle, the cap on the work of adhesion and any interface energy therefore mix the two, and may be biased where the strain changes the film's area by over 5%, as it does in this cell. The size of that bias wasn't calculated.", "work_of_adhesion_J_per_m2": 0.89, "work_to_part_J_per_m2": 0.89, "work_to_part_before_sides_relax_J_per_m2": 1.1, "work_to_part_by_PET_MAD_J_per_m2": 0.58, "contact_angle_degrees": 105, "metal_surface_energy_J_per_m2": 1.21, "ceramic_surface_energy_mean_of_both_faces_J_per_m2": 1.26, "first_layer_above_highest_ceramic_atom_angstrom": 2.59, "first_layer_to_nearest_ceramic_atom": {"Y–O": {"least_angstrom": 2.38, "mean_angstrom": 2.79}, "Y–Mg": {"least_angstrom": 3.22, "mean_angstrom": 3.29}}, "in_the_top_angstrom_of_a_cell_of_the_bare_face": "1 O and 1 Mg", "area_angstrom2": 88.0, "film_principal_strains": [0.0113, -0.0658], "angle_as_laid_between_film_shortest_in_plane_bond_and_face_shortest_repeat_degrees": 0.0, "k_mesh": [4, 2, 1], "electron_barrier_with_HSE06_edges_eV": 2.02, "ceramic_HSE06_gap_on_its_mesh_eV": 6.61, "barrier_range_over_the_middle_atoms_eV": 0.28, "barrier_definition": "The bulk's HSE06 conduction edge, lined up on the electrostatic potential at the slab's middle atoms, less the slab's r²SCAN+rVV10 Fermi level. The range is the span of those atoms' line-ups. That span is between single sites of a thin, relaxed slab, and isn't the mean's error. In 173 test designs the innermost atoms alone moved the mean by at most about 0.25 eV.", "bulk_HSE06_and_r2SCAN_edges_seconds_on_16_CPUs": 3, "structure_relaxed_by_PET_MAD": {"cell_angstrom": [[5.933, 0.0, 0.0], [0.0, 14.832, 0.0], [0.0, 0.0, 28.859]], "elements": ["O", "O", "O", "O", "O", "O", "O", "O", "O", "O", "Mg", "Mg", "Mg", "Mg", "Mg", "Mg", "Mg", "Mg", "Mg", "Mg", "O", "O", "O", "O", "O", "O", "O", "O", "O", "O", "Mg", "Mg", "Mg", "Mg", "Mg", "Mg", "Mg", "Mg", "Mg", "Mg", "O", "O", "O", "O", "O", "O", "O", "O", "O", "O", "Mg", "Mg", "Mg", "Mg", "Mg", "Mg", "Mg", "Mg", "Mg", "Mg", "O", "O", "O", "O", "O", "O", "O", "O", "O", "O", "Mg", "Mg", "Mg", "Mg", "Mg", "Mg", "Mg", "Mg", "Mg", "Mg", "Y", "Y", "Y", "Y", "Y", "Y", "Y", "Y", "Y", "Y", "Y", "Y", "Y", "Y", "Y", "Y", "Y", "Y", "Y", "Y", "Y", "Y", "Y", "Y", "Y", "Y", "Y", "Y", "Y", "Y", "Y", "Y"], "positions_angstrom": [[1.483, 1.483, 5.5], [1.483, 4.45, 5.5], [1.483, 7.416, 5.5], [1.483, 10.383, 5.5], [1.483, 13.349, 5.5], [4.45, 1.483, 5.5], [4.45, 4.45, 5.5], [4.45, 7.416, 5.5], [4.45, 10.383, 5.5], [4.45, 13.349, 5.5], [0.0, -0.0, 5.54], [0.0, 2.966, 5.54], [0.0, 5.933, 5.54], [0.0, 8.899, 5.54], [0.0, 11.866, 5.54], [2.966, -0.0, 5.54], [2.966, 2.966, 5.54], [2.966, 5.933, 5.54], [2.966, 8.899, 5.54], [2.966, 11.866, 5.54], [0.0, 0.0, 7.622], [0.0, 2.966, 7.622], [0.0, 5.933, 7.622], [0.0, 8.899, 7.622], [0.0, 11.866, 7.622], [2.966, 0.0, 7.622], [2.966, 2.966, 7.622], [2.966, 5.933, 7.622], [2.966, 8.899, 7.622], [2.966, 11.866, 7.622], [1.483, 1.483, 7.622], [1.483, 4.45, 7.622], [1.483, 7.416, 7.622], [1.483, 10.383, 7.622], [1.483, 13.349, 7.622], [4.45, 1.483, 7.622], [4.45, 4.45, 7.622], [4.45, 7.416, 7.622], [4.45, 10.383, 7.622], [4.45, 13.349, 7.622], [1.485, 1.483, 9.726], [1.51, 4.451, 9.755], [1.502, 7.408, 9.728], [1.469, 10.39, 9.725], [1.459, 13.347, 9.754], [4.45, 1.483, 9.726], [4.426, 4.45, 9.755], [4.435, 7.408, 9.727], [4.467, 10.391, 9.726], [4.476, 13.347, 9.754], [0.0, -0.004, 9.712], [0.001, 2.982, 9.724], [0.002, 5.931, 9.737], [0.001, 8.89, 9.71], [0.002, 11.867, 9.702], [2.968, -0.016, 9.723], [2.967, 2.97, 9.711], [2.968, 5.932, 9.706], [2.968, 8.906, 9.71], [2.968, 11.868, 9.736], [5.935, 0.063, 11.984], [5.937, 2.969, 11.79], [5.936, 5.948, 11.804], [5.936, 8.867, 11.806], [5.94, 11.833, 12.049], [2.97, -0.003, 11.789], [2.969, 2.901, 11.993], [2.973, 5.965, 12.052], [2.971, 8.938, 11.816], [2.97, 11.852, 11.804], [1.486, 1.48, 11.814], [1.454, 4.446, 11.93], [1.483, 7.446, 11.852], [1.489, 10.348, 11.841], [1.519, 13.352, 11.924], [4.453, 1.482, 11.815], [4.487, 4.443, 11.924], [4.458, 7.449, 11.848], [4.453, 10.352, 11.843], [4.421, 13.35, 11.928], [5.937, 15.146, 14.495], [8.907, 13.672, 14.928], [5.942, 18.936, 14.937], [8.899, 17.467, 14.486], [5.946, 23.034, 14.708], [8.942, 20.869, 14.446], [5.974, 26.58, 14.442], [8.914, 24.398, 14.684], [6.849, 17.158, 17.59], [9.82, 15.461, 17.582], [6.86, 20.966, 17.533], [9.763, 19.099, 17.603], [6.854, 24.703, 17.573], [9.816, 22.753, 17.581], [6.8, 13.52, 17.605], [9.827, 26.484, 17.527], [5.939, 15.387, 20.517], [8.905, 13.533, 20.517], [5.939, 19.095, 20.517], [8.905, 17.241, 20.517], [5.939, 22.803, 20.517], [8.905, 20.949, 20.517], [5.939, 26.511, 20.517], [8.905, 24.657, 20.517], [6.927, 17.241, 23.359], [9.894, 15.387, 23.359], [6.927, 20.949, 23.359], [9.894, 19.095, 23.359], [6.927, 24.657, 23.359], [9.894, 22.803, 23.359], [6.927, 13.533, 23.359], [9.894, 26.512, 23.359]]}, "structure_relaxed_by_DFT": {"cell_angstrom": [[5.933, 0.0, 0.0], [0.0, 14.832, 0.0], [0.0, 0.0, 28.859]], "elements": ["O", "O", "O", "O", "O", "O", "O", "O", "O", "O", "Mg", "Mg", "Mg", "Mg", "Mg", "Mg", "Mg", "Mg", "Mg", "Mg", "O", "O", "O", "O", "O", "O", "O", "O", "O", "O", "Mg", "Mg", "Mg", "Mg", "Mg", "Mg", "Mg", "Mg", "Mg", "Mg", "O", "O", "O", "O", "O", "O", "O", "O", "O", "O", "Mg", "Mg", "Mg", "Mg", "Mg", "Mg", "Mg", "Mg", "Mg", "Mg", "O", "O", "O", "O", "O", "O", "O", "O", "O", "O", "Mg", "Mg", "Mg", "Mg", "Mg", "Mg", "Mg", "Mg", "Mg", "Mg", "Y", "Y", "Y", "Y", "Y", "Y", "Y", "Y", "Y", "Y", "Y", "Y", "Y", "Y", "Y", "Y", "Y", "Y", "Y", "Y", "Y", "Y", "Y", "Y", "Y", "Y", "Y", "Y", "Y", "Y", "Y", "Y"], "positions_angstrom": [[1.483, 1.483, 5.5], [1.483, 4.45, 5.5], [1.483, 7.416, 5.5], [1.483, 10.383, 5.5], [1.483, 13.349, 5.5], [4.45, 1.483, 5.5], [4.45, 4.45, 5.5], [4.45, 7.416, 5.5], [4.45, 10.383, 5.5], [4.45, 13.349, 5.5], [0.0, -0.0, 5.54], [0.0, 2.966, 5.54], [0.0, 5.933, 5.54], [0.0, 8.899, 5.54], [0.0, 11.866, 5.54], [2.966, -0.0, 5.54], [2.966, 2.966, 5.54], [2.966, 5.933, 5.54], [2.966, 8.899, 5.54], [2.966, 11.866, 5.54], [0.0, 0.0, 7.622], [0.0, 2.966, 7.622], [0.0, 5.933, 7.622], [0.0, 8.899, 7.622], [0.0, 11.866, 7.622], [2.966, 0.0, 7.622], [2.966, 2.966, 7.622], [2.966, 5.933, 7.622], [2.966, 8.899, 7.622], [2.966, 11.866, 7.622], [1.483, 1.483, 7.622], [1.483, 4.45, 7.622], [1.483, 7.416, 7.622], [1.483, 10.383, 7.622], [1.483, 13.349, 7.622], [4.45, 1.483, 7.622], [4.45, 4.45, 7.622], [4.45, 7.416, 7.622], [4.45, 10.383, 7.622], [4.45, 13.349, 7.622], [1.483, 1.484, 9.712], [1.508, 4.451, 9.744], [1.498, 7.412, 9.725], [1.467, 10.388, 9.722], [1.458, 13.348, 9.741], [4.45, 1.483, 9.712], [4.424, 4.451, 9.741], [4.433, 7.412, 9.723], [4.463, 10.388, 9.724], [4.474, 13.348, 9.744], [-0.001, -0.005, 9.713], [0.0, 2.977, 9.711], [0.0, 5.932, 9.727], [-0.002, 8.894, 9.713], [-0.002, 11.868, 9.717], [2.967, -0.01, 9.711], [2.966, 2.972, 9.714], [2.965, 5.932, 9.719], [2.965, 8.904, 9.714], [2.967, 11.868, 9.726], [5.936, 0.046, 11.955], [5.931, 2.961, 11.747], [5.929, 5.943, 11.771], [5.93, 8.874, 11.808], [5.936, 11.847, 11.998], [2.965, 0.005, 11.747], [2.97, 2.921, 11.957], [2.969, 5.953, 11.998], [2.964, 8.93, 11.82], [2.963, 11.856, 11.771], [1.483, 1.484, 11.773], [1.439, 4.443, 11.877], [1.466, 7.439, 11.82], [1.491, 10.361, 11.806], [1.526, 13.357, 11.858], [4.451, 1.482, 11.773], [4.493, 4.443, 11.858], [4.46, 7.44, 11.81], [4.436, 10.362, 11.814], [4.406, 13.357, 11.876], [5.929, 15.19, 14.41], [8.917, 13.66, 14.929], [5.952, 18.972, 14.935], [8.897, 17.439, 14.408], [5.924, 23.036, 14.669], [8.908, 20.882, 14.372], [5.945, 26.574, 14.372], [8.89, 24.405, 14.639], [6.865, 17.173, 17.552], [9.831, 15.453, 17.549], [6.853, 20.98, 17.513], [9.769, 19.102, 17.571], [6.854, 24.691, 17.559], [9.818, 22.769, 17.561], [6.803, 13.525, 17.571], [9.82, 26.477, 17.503], [5.945, 15.386, 20.458], [8.912, 13.532, 20.458], [5.945, 19.094, 20.458], [8.912, 17.24, 20.458], [5.945, 22.802, 20.458], [8.912, 20.948, 20.458], [5.945, 26.51, 20.458], [8.912, 24.656, 20.458], [6.934, 17.24, 23.3], [9.901, 15.386, 23.3], [6.934, 20.948, 23.3], [9.901, 19.094, 23.3], [6.934, 24.656, 23.3], [9.901, 22.802, 23.3], [6.934, 13.532, 23.3], [9.901, 26.51, 23.3]]}, "notes_on_the_results": {"warnings": ["By PET-MAD's energies of known phases, these two would react, by 0.23 eV an atom. This is their contact before any new phase has grown."]}, "run_times": ["search of a film's placings with PET-MAD (112 atoms): 97 s on 16 vCPUs (AMD EPYC).", "r²SCAN+rVV10 relaxation of a slab, 5 runs (32 to 112 atoms): 23 to 140 s each on 16 vCPUs (AMD EPYC, Intel Xeon).", "r²SCAN+rVV10 levels of a slab (112 atoms): 55 s on 16 vCPUs (AMD EPYC)."]}